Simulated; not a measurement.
{"formula": "Ba2TeSe2", "space_group": "I4/mmm", "property": "point defect", "of": {"defect": "interstitial H"}, "method": {"name": "HSE06 supercell at one k-point, with the atoms held where r²SCAN+rVV10 left them after a search in PBEsol, and corrected for its size", "program": "VASP 6.6.1, with our DFT code for the band gap and the permittivities, and pydefect 0.10.1 for the correction"}, "notes": ["Charges from +1 to −1 were calculated, in a supercell of 50 atoms whose images lie 11.0 Å apart. There, at one mean-value k-point, away from Γ, VASP relaxed eleven defect structures with PBEsol, and then, with r²SCAN+rVV10, the best at each charge that the defect held. A relaxation stops, often at its first step in the second functional, once it is predicted to gain under 4 meV more in the first or 8 meV in the second, and that gain is counted. One that runs out of steps may have up to 50 meV left. The size correction (after Kumagai and Oba) uses a static permittivity of 12 to 27 by axis.", "Only its likeliest places were calculated, so a lower one may have been missed. Only the nearest neighbours are listed, so longer bonds may be left out.", "The remaining notes are on the crystal's structure and ground state.", "The gap in r²SCAN+rVV10 is typically 20 to 30% too narrow, by our tests."], "structure": {"cell": {"a": 4.527, "c": 16.624}, "sites": [["Ba", "4e", 0, 0, 0.3676], ["Te", "2a", 0, 0, 0], ["Se", "4e", 0, 0, 0.1709]], "relaxed_in": "r²SCAN+rVV10", "starting_structure": "a calculated one from the Alexandria database"}, "values": {"host_band_gap_eV": 1.97, "stable_charges": [1, -1], "further_charges_may_be_stable": true, "transition_levels": [{"charges": "+1/-1", "above_valence_band_eV": 1.33, "below_conduction_band_eV": 0.64}]}, "ground_state": {"method": "r²SCAN+rVV10", "program": "our DFT code", "energy_above_hull_meV_per_atom": 30, "magnetic_order": "none"}, "notes_on_the_results": {"notes": ["VASP then ran HSE06 on four of the defect's structures and on the perfect cell, with the atoms held. Those are the states that were stable in r²SCAN or might become so, and the hybrid hasn't tested any other charge. The valence-band top is the perfect cell's highest level, moved by r²SCAN's step from its k-point to the true top, and the gap of 2.0 eV is HSE06's by our DFT code. These values leave out spin–orbit coupling, which narrows the ground state's gap by 0.09 eV.", "As the Fermi level rises through the gap, the defect's charge goes from +1 to −1. (+1/−1) lies 1.33 eV above the valence-band top and 0.64 eV below the conduction-band bottom. It takes more than one electron at once, but there the charge 0 lies 0.03 eV higher, so near that a negative U isn't shown.", "Counting from the valence-band top, the study from r²SCAN+rVV10's energies, in the same gap, has (+1/0) at 1.11 eV; (0/−1) unsettled at 1.46 eV. That study's energy at a charge of 0 isn't plain r²SCAN's, whose self-interaction tends to spread a carrier. The trapped electron's energy is taken from its orbital, as calculated in the same structure without that carrier.", "At a charge of +1, it has 1 Se at 1.51 Å. At a charge of −1, it has 2 Ba at 2.26 to 2.29 Å.", "With self-interaction taken out, the study in r²SCAN traps an electron 0.86 eV from the conduction-band bottom, at a charge of 0. Methods can differ by half an eV or more on such a carrier, even on one structure."], "on_the_method": {"known_error": "This sort of defect wasn't checked systematically, but donors' levels deeper than 0.1 eV were 0.3 eV from measured ones on average, and anion vacancies' 0.5 eV."}}, "run_times": {"this_property": ["Our DFT code, r²SCAN single point, 2 runs (5 atoms): 6 s (75 k-points) and 6 s (243 k-points) on 4 vCPUs (AMD EPYC).", "Our DFT code, r²SCAN single point with band energies, 3 runs (5 atoms, 75 k-points): from 7 s (bands at 16 k-points) to 11 s (bands at 56 k-points) on 4 vCPUs (AMD EPYC), summing to 25 s.", "Our DFT code, HSE06 single point with band energies (5 atoms, 75 k-points, bands at 5 k-points): 60 s on 16 vCPUs (Intel Xeon).", "Our DFT code, r²SCAN single point with band energies (5 atoms, 147 k-points, bands at 4 k-points): 6 s on 4 vCPUs (Intel Xeon).", "Our DFT code, r²SCAN DFPT Γ-point phonons, permittivity and Born charges with their ground state (5 atoms, 100 k-points, 600-point k-mesh for the density and further k-points of its own for the field's response): 98 s on 4 vCPUs (Intel Xeon).", "pydefect, finite-size charge corrections, 33 runs: 2 to 7 s each on 4 vCPUs (AMD EPYC), summing to 1.8 min.", "Its runs, timed or not, include those on the perfect crystal, and the semilocal search for the defect's structures."]}}